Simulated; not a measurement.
{"formula": "V3Mo(PO4)6", "space_group": "P1", "property": "infrared spectrum", "method": {"name": "r²SCAN+U (U = 1 eV on V and 2.7 eV on Mo), from the harmonic vibrations at Γ and the Born charges, with those charges from Berry phases, and with the electronic permittivity in HSE06", "program": "dft", "known_error": "In our tests of r²SCAN on 200 measured infrared and Raman lines of 41 crystals, half of the frequencies were within 1.6% and nine in ten within 7%, soft ones worst, but no intensity was compared with a measurement; none of those tests was on a magnet."}, "notes": ["In our tests HSE06's electronic permittivity was 5% below the measured one in MnO, and 7 to 25% below PBEsol+U's in four oxides.", "By symmetry, the optical modes are 99A, seen in both Raman and infrared spectra.", "Only a few kinds of bond are examined in naming a mode's motion, so it may also stretch others.", "The lines are at their harmonic, transverse frequencies. Stability away from Γ wasn't calculated. Intensities are areas, averaged over directions and for a mole of the formula as it's written. A relative one has the largest as 100. Only the main shares of the kinetic energy are given.", "The remaining notes are on the crystal's structure and ground state.", "The gap in r²SCAN+U may be too narrow, but a U on Mo or W can also open a gap in a crystal that is really a metal.", "r²SCAN+U can choose the wrong magnetic order, or give one to a crystal that really has none.", "A U can give moments to a compound with one d electron that really has none, as it does the metal SrVO₃, and VO₂, whose ions really pair.", "With a U, an order of the d orbitals can distort a crystal far more than it really does."], "caution": "Some of these results are doubtful; see the notes after them.", "structure": {"cell": {"a": 8.342, "b": 8.363, "c": 8.672, "alpha": 90.19, "beta": 118.56, "gamma": 119.85}, "sites": [["V", "1a", 0, 0, 0], ["V", "1a", 0.006, 0.5035, 0.5094], ["V", "1a", 0.5623, 0.7744, 0.3469], ["Mo", "1a", 0.5726, 0.2789, 0.8537], ["P", "1a", 0.0565, 0.881, 0.6749], ["P", "1a", 0.0698, 0.6706, 0.1798], ["P", "1a", 0.5015, 0.3881, 0.1816], ["P", "1a", 0.5022, 0.6181, 0.678], ["P", "1a", 0.7803, 0.1027, 0.1784], ["P", "1a", 0.8012, 0.1719, 0.6821], ["O", "1a", 0.0195, 0.8215, 0.1393], ["O", "1a", 0.0375, 0.8873, 0.8419], ["O", "1a", 0.0857, 0.6389, 0.3606], ["O", "1a", 0.1029, 0.7251, 0.6626], ["O", "1a", 0.2353, 0.0732, 0.6882], ["O", "1a", 0.2782, 0.5453, 0.6534], ["O", "1a", 0.2997, 0.7477, 0.2128], ["O", "1a", 0.3168, 0.1913, 0.1592], ["O", "1a", 0.4565, 0.5435, 0.1999], ["O", "1a", 0.4736, 0.6408, 0.4931], ["O", "1a", 0.5257, 0.392, 0.0184], ["O", "1a", 0.5477, 0.4622, 0.7144], ["O", "1a", 0.6019, 0.1089, 0.011], ["O", "1a", 0.6199, 0.156, 0.7001], ["O", "1a", 0.6572, 0.9071, 0.2074], ["O", "1a", 0.6779, 0.8093, 0.8329], ["O", "1a", 0.684, 0.0086, 0.509], ["O", "1a", 0.7201, 0.4469, 0.3594], ["O", "1a", 0.8356, 0.8089, 0.4953], ["O", "1a", 0.908, 0.2696, 0.3509], ["O", "1a", 0.9078, 0.4789, 0.0248], ["O", "1a", 0.9197, 0.3662, 0.6498], ["O", "1a", 0.945, 0.1049, 0.1426], ["O", "1a", 0.9777, 0.1701, 0.8529]], "relaxed_in": "r²SCAN+U (U = 1 eV on V and 2.7 eV on Mo)", "starting_structure": "a guess, made by putting other elements into a known structure and scaling its cell"}, "values": {"infrared_active_lines": 99, "strongest_line_cm-1": 961, "its_intensity_km_per_mol": 6839, "total_intensity_km_per_mol": 68889, "highest_polar_longitudinal_frequency_cm-1": 1205, "lines": [{"frequency_cm-1": 65, "symmetry": "A", "relative_intensity": 0, "raman_active": true, "kinetic_energy": "O 89%", "motion": "turns PO₄ groups"}, {"frequency_cm-1": 73, "symmetry": "A", "relative_intensity": 0, "raman_active": true, "kinetic_energy": "O 91%", "motion": "turns PO₄ groups"}, {"frequency_cm-1": 112, "symmetry": "A", "relative_intensity": 0, "raman_active": true, "kinetic_energy": "O 84%", "motion": "turns PO₄ groups"}, {"frequency_cm-1": 126, "symmetry": "A", "relative_intensity": 0, "raman_active": true, "kinetic_energy": "O 80%", "motion": "turns PO₄ groups"}, {"frequency_cm-1": 127, "symmetry": "A", "relative_intensity": 0, "raman_active": true, "kinetic_energy": "O 84%", "motion": "turns PO₄ groups"}, {"frequency_cm-1": 139, "symmetry": "A", "relative_intensity": 0, "raman_active": true, "kinetic_energy": "O 79%, P 19%", "motion": "shifts PO₄ groups"}, {"frequency_cm-1": 144, "symmetry": "A", "relative_intensity": 0, "raman_active": true, "kinetic_energy": "O 58%, P 21%, V 20%"}, {"frequency_cm-1": 152, "symmetry": "A", "relative_intensity": 0, "raman_active": true, "kinetic_energy": "O 69%, P 17%"}, {"frequency_cm-1": 152, "symmetry": "A", "relative_intensity": 0, "raman_active": true, "kinetic_energy": "O 65%"}, {"frequency_cm-1": 158, "symmetry": "A", "relative_intensity": 0, "raman_active": true, "kinetic_energy": "O 54%, Mo 20%"}, {"frequency_cm-1": 160, "symmetry": "A", "relative_intensity": 0, "raman_active": true, "kinetic_energy": "O 61%"}, {"frequency_cm-1": 166, "symmetry": "A", "relative_intensity": 0, "raman_active": true, "kinetic_energy": "O 68%, P 15%"}, {"frequency_cm-1": 166, "symmetry": "A", "relative_intensity": 0, "raman_active": true, "kinetic_energy": "O 62%, V 18%"}, {"frequency_cm-1": 178, "symmetry": "A", "relative_intensity": 2, "raman_active": true, "kinetic_energy": "O 55%, V 26%, P 18%"}, {"frequency_cm-1": 185, "symmetry": "A", "relative_intensity": 0, "raman_active": true, "kinetic_energy": "O 63%, P 16%"}, {"frequency_cm-1": 190, "symmetry": "A", "relative_intensity": 3, "raman_active": true, "kinetic_energy": "O 54%, V 19%, P 18%"}, {"frequency_cm-1": 193, "symmetry": "A", "relative_intensity": 0, "raman_active": true, "kinetic_energy": "O 74%"}, {"frequency_cm-1": 197, "symmetry": "A", "relative_intensity": 0, "raman_active": true, "kinetic_energy": "O 42%, P 23%, V 21%"}, {"frequency_cm-1": 217, "symmetry": "A", "relative_intensity": 3, "raman_active": true, "kinetic_energy": "O 84%", "motion": "turns PO₄ groups"}, {"frequency_cm-1": 224, "symmetry": "A", "relative_intensity": 0, "raman_active": true, "kinetic_energy": "O 77%"}, {"frequency_cm-1": 234, "symmetry": "A", "relative_intensity": 2, "raman_active": true, "kinetic_energy": "O 80%"}, {"frequency_cm-1": 237, "symmetry": "A", "relative_intensity": 2, "raman_active": true, "kinetic_energy": "O 82%"}, {"frequency_cm-1": 243, "symmetry": "A", "relative_intensity": 3, "raman_active": true, "kinetic_energy": "O 77%"}, {"frequency_cm-1": 248, "symmetry": "A", "relative_intensity": 2, "raman_active": true, "kinetic_energy": "O 72%"}, {"frequency_cm-1": 254, "symmetry": "A", "relative_intensity": 10, "raman_active": true, "kinetic_energy": "O 61%, V 30%"}, {"frequency_cm-1": 258, "symmetry": "A", "relative_intensity": 6, "raman_active": true, "kinetic_energy": "O 66%, V 20%"}, {"frequency_cm-1": 272, "symmetry": "A", "relative_intensity": 24, "raman_active": true, "kinetic_energy": "O 71%"}, {"frequency_cm-1": 278, "symmetry": "A", "relative_intensity": 5, "raman_active": true, "kinetic_energy": "O 82%"}, {"frequency_cm-1": 281, "symmetry": "A", "relative_intensity": 8, "raman_active": true, "kinetic_energy": "O 73%, V 20%"}, {"frequency_cm-1": 291, "symmetry": "A", "relative_intensity": 13, "raman_active": true, "kinetic_energy": "O 76%"}, {"frequency_cm-1": 297, "symmetry": "A", "relative_intensity": 2, "raman_active": true, "kinetic_energy": "O 89%"}, {"frequency_cm-1": 300, "symmetry": "A", "relative_intensity": 47, "raman_active": true, "kinetic_energy": "O 64%, V 27%"}, {"frequency_cm-1": 306, "symmetry": "A", "relative_intensity": 47, "raman_active": true, "kinetic_energy": "O 73%, V 17%"}, {"frequency_cm-1": 309, "symmetry": "A", "relative_intensity": 16, "raman_active": true, "kinetic_energy": "O 80%"}, {"frequency_cm-1": 313, "symmetry": "A", "relative_intensity": 25, "raman_active": true, "kinetic_energy": "O 76%"}, {"frequency_cm-1": 323, "symmetry": "A", "relative_intensity": 2, "raman_active": true, "kinetic_energy": "O 76%"}, {"frequency_cm-1": 325, "symmetry": "A", "relative_intensity": 10, "raman_active": true, "kinetic_energy": "O 66%, V 18%"}, {"frequency_cm-1": 330, "symmetry": "A", "relative_intensity": 4, "raman_active": true, "kinetic_energy": "O 85%"}, {"frequency_cm-1": 337, "symmetry": "A", "relative_intensity": 3, "raman_active": true, "kinetic_energy": "O 68%"}, {"frequency_cm-1": 342, "symmetry": "A", "relative_intensity": 16, "raman_active": true, "kinetic_energy": "O 74%, V 21%"}, {"frequency_cm-1": 350, "symmetry": "A", "relative_intensity": 23, "raman_active": true, "kinetic_energy": "O 74%, V 15%"}, {"frequency_cm-1": 359, "symmetry": "A", "relative_intensity": 1, "raman_active": true, "kinetic_energy": "O 83%"}, {"frequency_cm-1": 359, "symmetry": "A", "relative_intensity": 30, "raman_active": true, "kinetic_energy": "O 79%"}, {"frequency_cm-1": 370, "symmetry": "A", "relative_intensity": 9, "raman_active": true, "kinetic_energy": "O 72%, V 18%"}, {"frequency_cm-1": 377, "symmetry": "A", "relative_intensity": 11, "raman_active": true, "kinetic_energy": "O 73%, V 20%"}, {"frequency_cm-1": 382, "symmetry": "A", "relative_intensity": 5, "raman_active": true, "kinetic_energy": "O 73%, V 22%"}, {"frequency_cm-1": 385, "symmetry": "A", "relative_intensity": 2, "raman_active": true, "kinetic_energy": "O 84%", "motion": "bends PO₄ groups"}, {"frequency_cm-1": 407, "symmetry": "A", "relative_intensity": 0, "raman_active": true, "kinetic_energy": "O 82%", "motion": "bends PO₄ groups"}, {"frequency_cm-1": 415, "symmetry": "A", "relative_intensity": 2, "raman_active": true, "kinetic_energy": "O 84%", "motion": "bends PO₄ groups"}, {"frequency_cm-1": 420, "symmetry": "A", "relative_intensity": 0, "raman_active": true, "kinetic_energy": "O 94%", "motion": "bends PO₄ groups"}, {"frequency_cm-1": 427, "symmetry": "A", "relative_intensity": 2, "raman_active": true, "kinetic_energy": "O 93%", "motion": "bends PO₄ groups"}, {"frequency_cm-1": 430, "symmetry": "A", "relative_intensity": 0, "raman_active": true, "kinetic_energy": "O 95%", "motion": "bends PO₄ groups"}, {"frequency_cm-1": 446, "symmetry": "A", "relative_intensity": 1, "raman_active": true, "kinetic_energy": "O 94%", "motion": "bends PO₄ groups"}, {"frequency_cm-1": 449, "symmetry": "A", "relative_intensity": 3, "raman_active": true, "kinetic_energy": "O 90%", "motion": "bends PO₄ groups"}, {"frequency_cm-1": 455, "symmetry": "A", "relative_intensity": 1, "raman_active": true, "kinetic_energy": "O 89%", "motion": "bends PO₄ groups"}, {"frequency_cm-1": 459, "symmetry": "A", "relative_intensity": 3, "raman_active": true, "kinetic_energy": "O 91%", "motion": "bends PO₄ groups"}, {"frequency_cm-1": 492, "symmetry": "A", "relative_intensity": 3, "raman_active": true, "kinetic_energy": "O 59%, V 35%"}, {"frequency_cm-1": 529, "symmetry": "A", "relative_intensity": 1, "raman_active": true, "kinetic_energy": "O 54%, P 43%", "motion": "bends PO₄ groups"}, {"frequency_cm-1": 531, "symmetry": "A", "relative_intensity": 2, "raman_active": true, "kinetic_energy": "O 50%, P 46%", "motion": "bends PO₄ groups"}, {"frequency_cm-1": 539, "symmetry": "A", "relative_intensity": 0, "raman_active": true, "kinetic_energy": "O 60%, P 38%", "motion": "bends PO₄ groups"}, {"frequency_cm-1": 544, "symmetry": "A", "relative_intensity": 0, "raman_active": true, "kinetic_energy": "O 56%, P 41%", "motion": "bends PO₄ groups"}, {"frequency_cm-1": 546, "symmetry": "A", "relative_intensity": 2, "raman_active": true, "kinetic_energy": "O 52%, P 42%", "motion": "bends PO₄ groups"}, {"frequency_cm-1": 556, "symmetry": "A", "relative_intensity": 1, "raman_active": true, "kinetic_energy": "O 50%, P 42%", "motion": "bends PO₄ groups"}, {"frequency_cm-1": 569, "symmetry": "A", "relative_intensity": 7, "raman_active": true, "kinetic_energy": "O 59%, P 33%", "motion": "bends PO₄ groups"}, {"frequency_cm-1": 574, "symmetry": "A", "relative_intensity": 4, "raman_active": true, "kinetic_energy": "O 57%, P 36%", "motion": "bends PO₄ groups"}, {"frequency_cm-1": 580, "symmetry": "A", "relative_intensity": 4, "raman_active": true, "kinetic_energy": "O 58%, P 30%", "motion": "bends PO₄ groups"}, {"frequency_cm-1": 581, "symmetry": "A", "relative_intensity": 3, "raman_active": true, "kinetic_energy": "O 59%, P 29%", "motion": "bends PO₄ groups"}, {"frequency_cm-1": 586, "symmetry": "A", "relative_intensity": 2, "raman_active": true, "kinetic_energy": "O 59%, P 29%", "motion": "bends PO₄ groups"}, {"frequency_cm-1": 597, "symmetry": "A", "relative_intensity": 0, "raman_active": true, "kinetic_energy": "O 57%, P 27%", "motion": "bends PO₄ groups"}, {"frequency_cm-1": 616, "symmetry": "A", "relative_intensity": 13, "raman_active": true, "kinetic_energy": "O 59%, P 40%", "motion": "bends PO₄ groups"}, {"frequency_cm-1": 628, "symmetry": "A", "relative_intensity": 0, "raman_active": true, "kinetic_energy": "O 56%, P 32%", "motion": "bends PO₄ groups"}, {"frequency_cm-1": 630, "symmetry": "A", "relative_intensity": 0, "raman_active": true, "kinetic_energy": "O 57%, P 31%", "motion": "bends PO₄ groups"}, {"frequency_cm-1": 655, "symmetry": "A", "relative_intensity": 0, "raman_active": true, "kinetic_energy": "O 60%, P 27%", "motion": "bends PO₄ groups"}, {"frequency_cm-1": 660, "symmetry": "A", "relative_intensity": 0, "raman_active": true, "kinetic_energy": "O 61%, P 26%", "motion": "bends PO₄ groups"}, {"frequency_cm-1": 671, "symmetry": "A", "relative_intensity": 0, "raman_active": true, "kinetic_energy": "O 60%, P 25%", "motion": "bends PO₄ groups"}, {"frequency_cm-1": 886, "symmetry": "A", "relative_intensity": 99, "raman_active": true, "kinetic_energy": "O 67%, P 31%", "motion": "stretches P–O antisymmetrically"}, {"frequency_cm-1": 903, "symmetry": "A", "relative_intensity": 64, "raman_active": true, "kinetic_energy": "O 66%, P 33%", "motion": "stretches P–O antisymmetrically"}, {"frequency_cm-1": 914, "symmetry": "A", "relative_intensity": 12, "raman_active": true, "kinetic_energy": "O 67%, P 32%", "motion": "stretches P–O antisymmetrically"}, {"frequency_cm-1": 921, "symmetry": "A", "relative_intensity": 63, "raman_active": true, "kinetic_energy": "O 66%, P 33%", "motion": "stretches P–O antisymmetrically"}, {"frequency_cm-1": 931, "symmetry": "A", "relative_intensity": 26, "raman_active": true, "kinetic_energy": "O 62%, P 36%", "motion": "stretches P–O antisymmetrically"}, {"frequency_cm-1": 961, "symmetry": "A", "relative_intensity": 100, "raman_active": true, "kinetic_energy": "O 64%, P 35%", "motion": "stretches P–O antisymmetrically"}, {"frequency_cm-1": 968, "symmetry": "A", "relative_intensity": 30, "raman_active": true, "kinetic_energy": "O 65%, P 34%", "motion": "stretches P–O antisymmetrically"}, {"frequency_cm-1": 970, "symmetry": "A", "relative_intensity": 12, "raman_active": true, "kinetic_energy": "O 62%, P 37%", "motion": "stretches P–O antisymmetrically"}, {"frequency_cm-1": 974, "symmetry": "A", "relative_intensity": 20, "raman_active": true, "kinetic_energy": "O 64%, P 35%", "motion": "stretches P–O antisymmetrically"}, {"frequency_cm-1": 988, "symmetry": "A", "relative_intensity": 66, "raman_active": true, "kinetic_energy": "O 66%, P 34%", "motion": "stretches P–O antisymmetrically"}, {"frequency_cm-1": 1006, "symmetry": "A", "relative_intensity": 1, "raman_active": true, "kinetic_energy": "O 64%, P 35%", "motion": "stretches P–O antisymmetrically"}, {"frequency_cm-1": 1044, "symmetry": "A", "relative_intensity": 26, "raman_active": true, "kinetic_energy": "O 79%, P 21%", "motion": "stretches P–O"}, {"frequency_cm-1": 1048, "symmetry": "A", "relative_intensity": 11, "raman_active": true, "kinetic_energy": "O 71%, P 29%", "motion": "stretches P–O antisymmetrically"}, {"frequency_cm-1": 1054, "symmetry": "A", "relative_intensity": 15, "raman_active": true, "kinetic_energy": "O 86%", "motion": "stretches P–O"}, {"frequency_cm-1": 1063, "symmetry": "A", "relative_intensity": 8, "raman_active": true, "kinetic_energy": "O 91%", "motion": "stretches P–O"}, {"frequency_cm-1": 1069, "symmetry": "A", "relative_intensity": 4, "raman_active": true, "kinetic_energy": "O 93%", "motion": "stretches P–O"}, {"frequency_cm-1": 1070, "symmetry": "A", "relative_intensity": 4, "raman_active": true, "kinetic_energy": "O 90%", "motion": "stretches P–O"}, {"frequency_cm-1": 1077, "symmetry": "A", "relative_intensity": 21, "raman_active": true, "kinetic_energy": "O 77%, P 22%", "motion": "stretches P–O"}, {"frequency_cm-1": 1089, "symmetry": "A", "relative_intensity": 3, "raman_active": true, "kinetic_energy": "O 80%, P 19%", "motion": "stretches P–O"}, {"frequency_cm-1": 1098, "symmetry": "A", "relative_intensity": 4, "raman_active": true, "kinetic_energy": "O 74%, P 26%", "motion": "stretches P–O antisymmetrically"}, {"frequency_cm-1": 1101, "symmetry": "A", "relative_intensity": 11, "raman_active": true, "kinetic_energy": "O 81%, P 18%", "motion": "stretches P–O"}, {"frequency_cm-1": 1114, "symmetry": "A", "relative_intensity": 2, "raman_active": true, "kinetic_energy": "O 69%, P 30%", "motion": "stretches P–O antisymmetrically"}, {"frequency_cm-1": 1175, "symmetry": "A", "relative_intensity": 8, "raman_active": true, "kinetic_energy": "O 71%, P 29%", "motion": "stretches P–O antisymmetrically"}, {"frequency_cm-1": 1194, "symmetry": "A", "relative_intensity": 2, "raman_active": true, "kinetic_energy": "O 66%, P 34%", "motion": "stretches P–O antisymmetrically"}]}, "ground_state": {"method": "r²SCAN+U", "program": "dft", "energy_above_hull_meV_per_atom": 29, "magnetic_order": "ferromagnetic"}, "notes_on_the_results": {"notes": ["The second strongest line, at 886 cm⁻¹, is 99% as strong as the strongest, so a small error could make them change places.", "The Born charges, as means over directions and each element's atoms, are 5.59 for Mo, 7.12 for V, 5.15 for P and −2.41 for O. A line's dipole needn't follow from the mean Born charges, since their principal values run from 2.95 to 7.06 for P and from −6.54 to −0.71 for O.", "The remaining notes are on the crystal's structure and ground state.", "The crystal's relaxation began in space group R3 with 34 atoms in the primitive cell, and didn't keep that symmetry.", "Started from a learned potential's guess instead, DFT relaxes the crystal into another form, with space group P1 and 13.03 Å³ per atom, which is 12 meV per atom lower, and which the energy above the hull doesn't count."]}, "run_times": {"this_property": ["r²SCAN+U finite-difference Γ-point phonons with their ground state (34 atoms, 108 k-points, spin-polarised): 5.5 h on 16 vCPUs (Intel Xeon).", "r²SCAN+U single point with Berry-phase polarisation, 205 runs (34 atoms, 5×5×5 k-mesh, spin-polarised): 72 s to 6.8 min each on 16 vCPUs, summing to 10 h.", "HSE06 single point (34 atoms, 3×3×3 k-mesh, spin-polarised): 39 min on 16 vCPUs (Intel Xeon).", "HSE06 DFPT permittivity and Born charges with their ground state (34 atoms, 3×3×3 k-mesh, further k-points of its own for the field's response, spin-polarised): 39 min on 32 vCPUs (Intel Xeon).", "Together these used 282 vCPU-hours."]}}